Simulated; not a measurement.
{"formula": "BiAuO2", "space_group": "P6_3/mmc", "property": "spin–orbit splittings at the band edges", "method": {"name": "r²SCAN with spin–orbit coupling", "program": "dft", "known_error": "In our tests on 11 semiconductors with no atom heavier than tellurium, r²SCAN's split-off energies were typically 5% under the measured ones (in Carrier and Wei, arXiv:cond-mat/0403409), while its gaps are usually too narrow, and its spin splittings have had only one test against measurement (Sakano et al., arXiv:1205.3005)."}, "notes": ["The bands, and so the gap, were made self-consistent with spin–orbit coupling, with no atom moved.", "The crystal has an inversion, which with time reversal keeps every level twofold, so no band's spins are split.", "The remaining notes are on the crystal's structure and ground state.", "With spin–orbit coupling a gap in r²SCAN is usually too narrow, so it needn't be nearer the real one than the gap without."], "caution": "The crystal's structure or ground state is in some doubt; see the notes after the results.", "structure": {"cell": {"a": 3.736, "c": 12.194}, "sites": [["Bi", "2a", 0, 0, 0], ["Au", "2c", "1/3", "2/3", 0.25], ["O", "4f", "1/3", "2/3", 0.085]], "relaxed_in": "r²SCAN", "starting_structure": "a calculated one from the Alexandria database"}, "values": {"r²SCAN_gap_without_the_coupling_eV": 0.71, "r²SCAN_gap_with_the_coupling_eV": 0.31, "valence_top_at": "K", "conduction_bottom_at": "Γ", "valence_spin_splitting_meV": 0, "valence_spin_splitting_coefficient_α_eV_Å": 0, "conduction_spin_splitting_meV": 0, "conduction_spin_splitting_coefficient_α_eV_Å": 0}, "ground_state": {"method": "r²SCAN", "program": "dft", "energy_above_hull_meV_per_atom": 140, "magnetic_order": "none"}, "notes_on_the_results": {"notes": ["Without the coupling, neither edge is a threefold level that lies clear of the other bands, so no split-off energy is given.", "The remaining notes are on the crystal's structure and ground state.", "Another structure of this formula, one from the Materials Project in space group P2_1/m, lies 92 meV per atom below the crystal.", "In our tests on compounds of Rh, Ir, Pd, Pt or Au with oxygen or a halogen, so narrow a gap in r²SCAN was typically 45 to 65% narrower than HSE06's, which may itself be too wide."]}, "run_times": {"this_property": ["r²SCAN+SOC single point with band energies (8 atoms, 147 k-points, with a search for the band edges over many further k-points): 6 s on 16 vCPUs (Intel Xeon)."]}}